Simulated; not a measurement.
{"formula": "Mg3ZnS4", "space_group": "P-43m", "property": "point defect", "of": {"defect": "N on S's site"}, "method": {"name": "HSE06 supercell at one k-point, with the atoms held where r²SCAN left them after a search in PBEsol, and corrected for its size", "program": "VASP 6.6.1, with our DFT code for the band gap and the permittivities, and pydefect 0.10.1 for the correction"}, "notes": ["Only the nearest neighbours are listed, so longer bonds may be left out.", "The remaining notes are on the crystal's structure and ground state.", "The gap in r²SCAN is typically 20 to 30% too narrow, by our tests."], "caution": "Some of these results are doubtful; see the notes after them.", "structure": {"cell": {"a": 5.594}, "sites": [["Mg", "3c", 0, 0.5, 0.5], ["Zn", "1a", 0, 0, 0], ["S", "4e", 0.2437, 0.2437, 0.2437]], "relaxed_in": "r²SCAN", "starting_structure": "a calculated one from the Alexandria database"}, "values": {"host_band_gap_eV": 4.1, "stable_charges": null, "transition_levels": [{"charges": "+3/+2", "above_valence_band_eV": 0.46, "below_conduction_band_eV": 3.64}, {"charges": "+2/+1", "above_valence_band_eV": null, "below_conduction_band_eV": null}, {"charges": "+1/0", "above_valence_band_eV": null, "below_conduction_band_eV": null}, {"charges": "0/-1", "above_valence_band_eV": 1.1, "below_conduction_band_eV": 3.0}]}, "ground_state": {"method": "r²SCAN", "program": "our DFT code", "energy_above_hull_meV_per_atom": 35, "magnetic_order": "none"}, "notes_on_the_results": {"notes": ["Charges from +3 to −1 were calculated, in a supercell of 48 atoms whose images lie 9.7 Å apart. There, at one mean-value k-point, away from Γ, VASP relaxed 20 defect structures with PBEsol, and then, with r²SCAN, the best at each charge that the defect held. A relaxation stops, often at its first step in the second functional, once it is predicted to gain under 4 meV more in the first or 8 meV in the second, and that gain is counted. One that runs out of steps may have up to 50 meV left. The size correction (after Kumagai and Oba) uses a static permittivity of 6.8.", "VASP then ran HSE06 on five of the defect's structures and on the perfect cell, with the atoms held. Those are the states that were stable in r²SCAN or might become so, and the hybrid hasn't tested any other charge. The valence-band top is the perfect cell's highest level, moved by r²SCAN's step from its k-point to the true top, and the gap of 4.1 eV is HSE06's by our DFT code.", "The study in r²SCAN has these doubts. The closed shell at a charge of +1 came out unstable beside a stable open one, from whose structure it wasn't started. So a lower form or spin of it may have been missed, and its energy and levels aren't settled. The hybrid ran only on its structures, so a level beside a charge of +1 isn't settled here either.", "As the Fermi level rises through the gap, the defect's charge seems to go from +3 to +2, then +1, then 0, then −1. (+3/+2) lies 0.46 eV above the valence-band top and 3.64 eV below the conduction-band bottom. (+2/+1) isn't settled, and came out 0.51 eV above the valence-band top and 3.59 eV below the conduction-band bottom. (+1/0) isn't settled, and came out 0.54 eV above the valence-band top and 3.56 eV below the conduction-band bottom. (0/−1) lies 1.10 eV above the valence-band top and 3.00 eV below the conduction-band bottom.", "Counting from the valence-band top, the study from r²SCAN's energies, in the same gap, has (+3/+2) at 0.29 eV; (+2/0) at 0.39 eV; (0/−1) at 1.14 eV. Not all of that study's levels are settled.", "At a charge of −1, it has 1 Zn at 1.95 Å and 3 Mg at 2.02 Å, where S had 1 Zn at 2.36 Å and 3 Mg at 2.44 Å. At a charge of 0, with one unpaired electron and 83% of the atoms' spin on one N, it has 1 Zn at 2.01 Å and 3 Mg at 2.14 to 2.21 Å, where S had 1 Zn at 2.36 Å and 3 Mg at 2.44 Å. At a charge of +1, it has 1 S at 1.85 Å, 1 Zn at 2.02 Å and 2 Mg at 2.11 Å, where S had 1 Zn at 2.36 Å and 3 Mg at 2.44 Å (of which 1 Mg is now 4.10 Å away), and lies 1.1 Å off the site, and one S atom has moved 1.1 Å towards the defect's site. At a charge of +2, with one unpaired electron and 86% of the atoms' spin on one N and one S, it has 1 S at 1.70 Å, 1 Zn at 2.13 Å and 2 Mg at 2.19 to 2.22 Å, where S had 1 Zn at 2.36 Å and 3 Mg at 2.44 Å (of which 1 Mg is now 4.24 Å away), and lies 1.1 Å off the site, and one S atom has moved 1.2 Å towards the defect's site. At a charge of +3, it has 1 S at 1.70 Å, 1 Zn at 2.02 Å and 2 Mg at 2.17 Å, where S had 1 Zn at 2.36 Å and 3 Mg at 2.44 Å (of which 1 Mg is now 4.06 Å away), and lies 1.0 Å off the site, and one S atom has moved 1.8 Å towards the defect's site, and two S have formed a bond of 2.12 Å.", "At a charge of +2, HSE06 leaves a force of 0.9 eV/Å, net of any in the perfect cell, on an atom, so that state might gain up to some tenths of an eV by relaxing.", "HSE06 often makes so wide a gap too narrow, by a few tenths of an eV or, in the widest, by over 2 eV, so levels may lie further from one edge or both than is given, and one just inside the true gap may be missed."], "on_the_method": {"known_error": "Only two deep acceptors' levels were checked, which were 0.06 and 0.13 eV deeper than measured."}}, "run_times": {"this_property": ["Our DFT code, r²SCAN single point (8 atoms, 54 k-points): 2 s on 4 vCPUs (AMD EPYC 9R45).", "Our DFT code, HSE06 single point (8 atoms, 32 k-points): 11 s on 16 vCPUs (AMD EPYC).", "Our DFT code, r²SCAN single point with band energies (8 atoms, 108 k-points, bands at 4 k-points): 6 s on 4 vCPUs (AMD EPYC).", "Our DFT code, r²SCAN DFPT Γ-point phonons, permittivity and Born charges with their ground state (8 atoms, 54 k-points, further k-points of its own for the field's response): 38 s on 4 vCPUs (AMD EPYC).", "pydefect, finite-size charge corrections, 25 runs: 2 to 3 s each on 4 vCPUs (AMD EPYC), summing to 54 s.", "Its runs, timed or not, include those on the perfect crystal, and the semilocal search for the defect's structures."]}}